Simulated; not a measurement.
{"formula": "La3Sn5", "space_group": "Cmcm", "property": "plasma frequency and Fermi velocity", "method": {"name": "r²SCAN", "program": "The DFT code and BoltzTraP2 26.3.1", "known_error": "In our tests on 28 metals, its plasma frequencies missed the measured ones by 13% in the median and were mostly too high, most of all in the magnets Fe and FeSn, at 1.7 and 2.6 times the measured."}, "notes": ["BoltzTraP2 interpolated the bands from 1440 irreducible k-points. The sums over the Fermi surface are at 300 K, without spin–orbit coupling. The plasma frequency is Drude's, unscreened. All electrons are taken to have one mean free path λ, which isn't calculated. Correlations that make electrons heavier are left out.", "The remaining notes are on the crystal's structure and ground state.", "A real form can lie above another if it is made at high pressure or temperature. DFT can also misrank two forms, as r²SCAN puts rutile above anatase, and hcp Co above bcc."], "caution": "The crystal's structure or ground state is in some doubt; see the notes after the results.", "structure": {"cell": {"a": 10.471, "b": 8.401, "c": 10.693}, "sites": [["La", "4c", 0, 0.1403, 0.25], ["La", "8e", 0.2983, 0, 0], ["Sn", "4c", 0, 0.5314, 0.25], ["Sn", "8f", 0, 0.1803, 0.5496], ["Sn", "8g", 0.2073, 0.7851, 0.25]], "relaxed_in": "r²SCAN", "starting_structure": "a calculated one from the Materials Project"}, "values": {"plasma_frequency_eV": 2.45, "rms_fermi_velocity_1e5_m_per_s": 3.09, "resistivity_times_mean_free_path_1e-16_ohm_m2": 27.6, "lowest_plasma_frequency_eV": 2.16, "highest_plasma_frequency_eV": 2.85, "resistivity_times_mean_free_path_along_best_axis_1e-16_ohm_m2": 21.3, "resistivity_times_mean_free_path_along_worst_axis_1e-16_ohm_m2": 34.5}, "ground_state": {"method": "r²SCAN", "program": "dft", "energy_above_hull_meV_per_atom": 7, "magnetic_order": "none"}, "notes_on_the_results": {"notes": ["The plasma frequency is 2.85 eV along c, 2.28 along a and 2.16 along b, with a root mean square of 2.45. On their own k-mesh, these sums have 0.70 states per eV and atom at the Fermi level.", "The resistivity times λ is 21.3 × 10⁻¹⁶ Ω m² along c, 30.4 along a and 34.5 along b, with a harmonic mean of 27.6.", "The remaining notes are on the crystal's structure and ground state.", "The crystal lies 7 meV per atom above another structure of this formula, one built by analogy with a form of La₃Ge₅, in space group Fdd2."]}, "run_times": {"this_property": ["r²SCAN single point with band energies, 9 runs (16 atoms, 96 k-points): from 15 s (bands at 42 k-points) to 3.0 min (bands at 1,440 k-points) on 16 vCPUs (AMD EPYC), summing to 8.7 min.", "BoltzTraP2, band interpolation and Boltzmann transport, 5 runs (16 atoms): from 2 s (8 bands, 42 irreducible k-points) to 12 s (9 bands, 1,440 irreducible k-points) on 4 vCPUs (AMD EPYC), summing to 22 s.", "Together these used 2.3 vCPU-hours."]}}